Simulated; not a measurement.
{"material": "ScGa₃ on 6H-SiC(000-1)", "family": "contacts to silicon carbide", "design": {"semiconductor": "6H-SiC", "face": "(000-1)", "contact": "ScGa3"}, "name": "ScGa₃ on 6H-SiC(000-1)", "semiconductor": "6H-SiC", "semiconductor_face": "(000-1)", "contact": "ScGa3", "contact_structure": "relaxed from COD 1523115", "contact_space_group": "Pm-3m", "spin": "none, so any magnetic order is left out", "terminating_element": null, "segregated_element": null, "method": "Periodic cells of alternating semiconductor and contact, each with two interfaces and its own orientation of the contact, which takes the strain. The learned potential PET-MAD chose each cell's endings and arrangement. Our DFT code then relaxed all but the semiconductor's middle in r²SCAN (PAW, 480 eV). A barrier joins r²SCAN's Fermi level to the bulk's HSE06 band edges through the electrostatic potential in that middle, with spin–orbit coupling in the valence edge. It is the named face's, and the interface energy is the mean of that face's and the opposite one's. The interface energy is against the bulk semiconductor and the strained contact, whose strain energy is the learned potential's, at the chemical potentials given, which are in the middle of any range that is left free, and against the pure element for any added atoms. That with no reservoir has each cell at the potentials that favour it least, of those that the two crystals allow. A relaxation has settled once its forces are under 0.12 eV/Å and the next step promises under 0.03 eV, or once they are under 0.35 eV/Å and two steps have gained under 0.03 eV.", "check_against_measurements": {"summary": "This method failed its comparison with measurements on such contacts. Against 8 published barriers of cleanly laid or reacted contacts on bare 6H-SiC, it was 0.39 eV off (root mean square), and 0.18 eV too high on average. Seven more, on oxygen-covered 3C-SiC, were 0.71 eV too low. Over all 15, the difference between two contacts was 0.51 eV off, which is worse than the 0.41 eV of predicting none, and had the right sign in only 12 of 23 pairs that differ by 0.2 eV or more. Most compounds, and interface energies, are unchecked. The calculated gaps are 0.11 to 0.14 eV under the measured ones in Hara's thesis (Kyoto University). So these values are this method's, and aren't known to be a real contact's.", "properties": {}}, "notes": ["with one cell, the barrier is that of the arrangement found, and another search could give a different one", "on this polar face the barrier is rough, as the potential's slope in the semiconductor's middle is followed in a straight line to the face", "every interface is clean and at 0 K; the search lets the outer 3 to 4 Å of each crystal mix, which for a reactive metal can take up most or all of the contact, as that may be only 11 Å thick", "the search is short and can miss the lowest arrangement, and the barriers have no image lowering or band bending", "the k-mesh is shifted to leave out the zone's centre, so states at a band's very edge aren't sampled; a negative barrier means that the Fermi level lies in the band, and its size is rough", "VASP supplied the band edges' small steps from the k-mesh to the true extrema, and the spin–orbit shift", "the search could add or remove outer atoms, so the element that meets the contact needn't be the one that usually ends this face"], "electron_barrier_eV": 1.76, "hole_barrier_eV": 1.15, "hse06_band_gap_eV": 2.91, "interface_energy_J_per_m2": 1.38, "interface_energy_with_no_reservoir_J_per_m2": 2.23, "values_are": "means over the cells", "cells_without_a_result": 0, "barrier_standard_error_eV": 0.27, "barrier_standard_error_is": "from the 0.27 eV by which such a contact's cells usually scatter", "chemical_potentials_against_the_elements_eV": {"Si": -0.36, "C": -0.36, "Sc": -1.04, "Ga": -0.35}, "cells": [{"contact_face": "(111)", "contact_strains_percent": [6.9, 6.9], "area_angstrom2": 32.8, "formula": "C36Ga17Sc9Si36", "electron_barrier_eV": 1.76, "hole_barrier_eV": 1.15, "interface_energy_J_per_m2": 1.38, "rough_electron_barrier_at_the_opposite_face_eV": 0.76, "k_mesh": [6, 6, 1], "largest_force_eV_per_angstrom": 0.045, "relaxation_settled": true, "thickest_mixed_layer_angstrom": 0.0, "contact_atoms": 26, "contact_atoms_over_3.6_angstrom_from_the_semiconductors": 19, "structure_from_the_learned_potential": {"lattice_angstrom": [[6.153, 0.0, 0.0], [3.077, 5.329, 0.0], [-1.438, 0.939, 37.967]], "species": ["Ga", "Ga", "Ga", "Sc", "Sc", "Ga", "Ga", "Sc", "Si", "Si", "Si", "Si", "C", "C", "C", "C", "Si", "Si", "Si", "Si", "C", "C", "C", "C", "Si", "Si", "Si", "Si", "C", "C", "C", "C", "Si", "Si", "Si", "Si", "C", "C", "C", "C", "Si", "Si", "Si", "Si", "C", "C", "C", "C", "Si", "Si", "Si", "Si", "C", "C", "C", "C", "Si", "Si", "Si", "Si", "C", "C", "C", "C", "Si", "Si", "Si", "Si", "C", "C", "C", "C", "Si", "Si", "Si", "Si", "C", "C", "C", "C", "Sc", "Sc", "Sc", "Ga", "Ga", "Ga", "Sc", "Ga", "Ga", "Ga", "Ga", "Ga", "Sc", "Ga", "Ga", "Ga", "Sc", "Ga"], "cartesian_positions_angstrom": [[2.95, 1.715, -14.982], [7.563, 4.35, -14.932], [6.137, 1.792, -14.912], [4.482, 4.382, -15.09], [4.579, 0.872, -12.656], [3.052, 3.439, -12.687], [1.525, 0.779, -12.66], [6.114, 3.542, -12.474], [7.725, 4.426, -10.403], [6.177, 1.741, -10.396], [3.056, 1.799, -10.401], [4.591, 4.468, -10.374], [6.155, 3.547, -9.828], [4.608, 0.887, -9.822], [3.08, 3.559, -9.722], [1.545, 0.9, -9.717], [6.154, 3.552, -7.888], [4.613, 0.889, -7.882], [3.075, 3.556, -7.844], [1.54, 0.894, -7.841], [4.621, 2.662, -7.265], [6.159, 5.324, -7.264], [6.148, 0.007, -7.252], [7.686, 2.672, -7.247], [-0.002, 0.003, -5.347], [1.536, 2.668, -5.345], [6.157, 5.327, -5.352], [4.619, 2.664, -5.352], [4.614, 0.889, -4.724], [6.152, 3.554, -4.723], [1.54, 0.888, -4.728], [3.079, 3.553, -4.727], [4.615, 0.888, -2.831], [6.153, 3.553, -2.831], [1.538, 0.888, -2.831], [3.077, 3.553, -2.831], [3.077, 1.776, -2.204], [4.615, 4.441, -2.204], [6.153, 1.776, -2.204], [7.692, 4.441, -2.204], [3.077, 1.776, -0.317], [4.615, 4.441, -0.317], [6.153, 1.776, -0.317], [7.692, 4.441, -0.317], [0.0, 0.0, 0.307], [1.538, 2.664, 0.307], [6.153, 5.329, 0.307], [4.615, 2.664, 0.307], [0.0, 0.0, 2.2], [1.538, 2.664, 2.2], [6.153, 5.329, 2.2], [4.615, 2.664, 2.2], [3.077, 1.776, 2.831], [4.615, 4.441, 2.831], [6.153, 1.776, 2.831], [7.692, 4.441, 2.831], [3.076, 1.774, 4.718], [4.615, 4.438, 4.724], [6.153, 1.775, 4.724], [7.691, 4.438, 4.724], [4.612, 0.887, 5.347], [6.153, 3.55, 5.352], [1.541, 0.887, 5.347], [3.076, 3.546, 5.347], [3.076, 3.536, 7.238], [4.602, 0.893, 7.239], [1.55, 0.892, 7.24], [6.152, 3.55, 7.246], [3.076, 5.326, 7.808], [1.536, 2.663, 7.868], [4.616, 2.663, 7.868], [6.153, 5.324, 7.868], [3.076, 5.325, 9.662], [4.67, 2.692, 9.798], [7.637, 2.692, 9.797], [6.153, 5.261, 9.796], [4.63, 0.875, 10.411], [3.077, 3.566, 10.413], [6.154, 3.548, 10.454], [1.524, 0.876, 10.413], [3.076, 1.772, 11.84], [3.085, 5.32, 12.2], [6.158, 3.545, 13.732], [1.732, 0.998, 14.183], [3.08, 3.323, 14.183], [4.428, 0.995, 14.176], [3.077, 5.321, 16.21], [6.158, 5.175, 16.235], [7.576, 2.728, 16.248], [4.749, 2.73, 16.236], [6.178, 1.724, 18.49], [4.59, 4.452, 18.493], [3.11, 1.752, 18.439], [7.753, 4.447, 18.501], [3.099, 3.463, 20.736], [4.495, 0.952, 20.79], [6.173, 3.533, 20.708], [1.61, 0.9, 20.733]]}, "structure_relaxed_in_r2scan": {"lattice_angstrom": [[6.153, 0.0, 0.0], [3.077, 5.329, 0.0], [-1.412, 0.928, 38.028]], "species": ["Ga", "Ga", "Ga", "Sc", "Sc", "Ga", "Ga", "Sc", "Si", "Si", "Si", "Si", "C", "C", "C", "C", "Si", "Si", "Si", "Si", "C", "C", "C", "C", "Si", "Si", "Si", "Si", "C", "C", "C", "C", "Si", "Si", "Si", "Si", "C", "C", "C", "C", "Si", "Si", "Si", "Si", "C", "C", "C", "C", "Si", "Si", "Si", "Si", "C", "C", "C", "C", "Si", "Si", "Si", "Si", "C", "C", "C", "C", "Si", "Si", "Si", "Si", "C", "C", "C", "C", "Si", "Si", "Si", "Si", "C", "C", "C", "C", "Sc", "Sc", "Sc", "Ga", "Ga", "Ga", "Sc", "Ga", "Ga", "Ga", "Ga", "Ga", "Sc", "Ga", "Ga", "Ga", "Sc", "Ga"], "cartesian_positions_angstrom": [[2.958, 1.732, -15.032], [7.568, 4.364, -14.975], [6.1, 1.773, -14.946], [4.483, 4.381, -15.129], [4.576, 0.851, -12.714], [3.089, 3.39, -12.773], [1.576, 0.722, -12.759], [6.073, 3.551, -12.444], [7.725, 4.427, -10.413], [6.171, 1.721, -10.405], [3.058, 1.8, -10.408], [4.591, 4.465, -10.384], [6.158, 3.534, -9.829], [4.606, 0.88, -9.798], [3.077, 3.557, -9.714], [1.547, 0.898, -9.711], [6.155, 3.547, -7.897], [4.612, 0.886, -7.877], [3.072, 3.556, -7.848], [1.538, 0.895, -7.846], [4.619, 2.662, -7.259], [6.155, 5.321, -7.259], [6.149, 0.006, -7.242], [7.686, 2.671, -7.238], [-0.003, 0.003, -5.347], [1.535, 2.668, -5.347], [6.155, 5.325, -5.354], [4.618, 2.664, -5.354], [4.613, 0.889, -4.724], [6.151, 3.553, -4.721], [1.54, 0.888, -4.725], [3.078, 3.553, -4.725], [4.615, 0.888, -2.831], [6.153, 3.553, -2.831], [1.538, 0.888, -2.831], [3.077, 3.553, -2.831], [3.077, 1.776, -2.204], [4.615, 4.441, -2.204], [6.153, 1.776, -2.204], [7.692, 4.441, -2.204], [3.077, 1.776, -0.317], [4.615, 4.441, -0.317], [6.153, 1.776, -0.317], [7.692, 4.441, -0.317], [0.0, 0.0, 0.307], [1.538, 2.664, 0.307], [6.153, 5.329, 0.307], [4.615, 2.664, 0.307], [0.0, 0.0, 2.2], [1.538, 2.664, 2.2], [6.153, 5.329, 2.2], [4.615, 2.664, 2.2], [3.077, 1.776, 2.831], [4.615, 4.441, 2.831], [6.153, 1.776, 2.831], [7.692, 4.441, 2.831], [3.077, 1.776, 4.717], [4.615, 4.44, 4.724], [6.153, 1.777, 4.724], [7.691, 4.44, 4.724], [4.612, 0.89, 5.344], [6.153, 3.552, 5.349], [1.541, 0.89, 5.343], [3.076, 3.549, 5.343], [3.076, 3.536, 7.235], [4.6, 0.896, 7.235], [1.552, 0.896, 7.235], [6.153, 3.552, 7.246], [3.077, 5.328, 7.807], [1.539, 2.663, 7.868], [4.614, 2.664, 7.868], [6.153, 5.33, 7.868], [3.076, 5.328, 9.647], [4.673, 2.698, 9.791], [7.633, 2.698, 9.792], [6.153, 5.262, 9.791], [4.633, 0.877, 10.424], [3.077, 3.574, 10.424], [6.153, 3.552, 10.432], [1.519, 0.877, 10.425], [3.076, 1.775, 11.807], [3.074, 5.328, 12.149], [6.155, 3.56, 13.793], [1.712, 0.992, 14.172], [3.073, 3.343, 14.168], [4.432, 0.995, 14.166], [3.068, 5.333, 16.257], [6.153, 5.223, 16.249], [7.61, 2.713, 16.248], [4.721, 2.726, 16.242], [6.152, 1.79, 18.496], [4.616, 4.422, 18.5], [3.089, 1.764, 18.479], [7.69, 4.42, 18.491], [3.108, 3.455, 20.757], [4.584, 0.902, 20.76], [6.18, 3.529, 20.756], [1.613, 0.874, 20.74]]}}], "notes_on_the_results": {"notes": ["the search could add or remove atoms at the chemical potentials given, as if from a reservoir, and the interface energy includes what that gained; had the two crystals been their only source, with pure elements left over, the same cells would give 2.23 J/m², or less if those elements reacted in turn"]}, "run_times": ["structure search with the learned potential PET-MAD (98 atoms): 756 s on 16 vCPUs (AMD EPYC).", "r²SCAN relaxation in our DFT code (98 atoms): 128 s on 16 vCPUs (AMD EPYC).", "r²SCAN single point in our DFT code (98 atoms): 494 s on 16 vCPUs (Intel Xeon)."]}